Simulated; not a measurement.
{"formula": "PrNdN2", "space_group": "R-3m", "property": "effective masses", "method": {"name": "r²SCAN without spin–orbit coupling or phonons, as the bare bands' conductivity masses, averaged over each edge's carriers at 300 K", "program": "Our DFT code and BoltzTraP2 26.3.1"}, "notes": ["A carrier's mass is the harmonic mean over directions.", "The distance to the next band is the least at one k-point, among the states within 0.1 eV of the edge.", "Real 4f levels, which are left out, can lie within the gap, and then take the place of a band edge.", "Coordinates of k are in the reciprocal axes of the conventional cell.", "The remaining notes are on the crystal's structure and ground state.", "Pr and Nd are calculated as trivalent, with their 4f electrons held in the core, so those moments and levels are left out. Their PAW files are pslibrary's, regenerated with an added f projector that was set by agreement with VASP."], "caution": "Some of these results are doubtful; see the notes after them.", "values": {"electron_mass_mₑ": 0.11, "electron_density_of_states_mass_mₑ": 0.36, "effective_density_of_conduction_states_at_300_K_per_cm3": 5.3e+18, "conduction_bottom_at": "zone-boundary point k = (0, 0.5, 1)", "distance_to_the_next_conduction_band_eV": 4.89, "hole_mass_mₑ": 0.42, "hole_masses_by_direction_mₑ": {"in the ab plane": 0.42, "along c": 0.43}, "hole_density_of_states_mass_mₑ": 1.3, "effective_density_of_valence_states_at_300_K_per_cm3": 3.6e+19, "valence_top_at": "Γ", "distance_to_the_next_valence_band_eV": 0.0}, "structure": {"cell": {"a": 3.668, "c": 17.965}, "sites": [["Pr", "3a", 0, 0, 0], ["Nd", "3b", 0, 0, 0.5], ["N", "6c", 0, 0, 0.2491]], "relaxed_in": "r²SCAN", "starting_structure": "a calculated one from the Alexandria database"}, "ground_state": {"method": "r²SCAN", "program": "our DFT code", "energy_above_hull_meV_per_atom": 2, "magnetic_order_without_4f_moments": "none"}, "notes_on_the_results": {"notes": ["Three bands meet at the valence top, to within 5 meV.", "The gap of these bands, 0.11 eV, is well under HSE06's, 0.56, so a light band's mass is probably too light.", "The remaining notes are on the crystal's structure and ground state.", "In r²SCAN, a gap as narrow as this crystal's is often half the real one, or less."], "on_the_method": {"known_error": "These bands' gap is far from HSE06's, which our tests don't cover, and a light band's mass can then be off by a factor of two or more."}}, "run_times": {"this_property": ["Our DFT code, r²SCAN single point with band energies, 5 runs (4 atoms, 338 k-points): from 6 s (bands at 98 k-points) to 14 s (bands at 320 k-points) on 4 vCPUs (Intel Xeon), summing to 51 s.", "BoltzTraP2, band interpolation and Boltzmann transport (4 atoms, 4 bands, 595 irreducible k-points): 10 s on 4 vCPUs (AMD EPYC).", "Together these used 4.1 vCPU-minutes."]}}